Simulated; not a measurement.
{"formula": "Tl2RuCl4F2", "space_group": "C2/m", "property": "altermagnetism and spin splitting", "method": {"name": "r²SCAN+rVV10", "program": "dft", "known_error": "Its classing of a given order agreed with a second analysis for all 137 antiferromagnets in our tests, so it is as sure as the calculated order and structure."}, "notes": ["The values leave out spin–orbit coupling.", "The remaining notes are on the crystal's structure and ground state.", "Without a U, the gap in r²SCAN+rVV10 of a compound with moments on an open d shell can be several times too narrow.", "The magnetic orders were compared without spin–orbit coupling, which is strong on Ru, and can change which is lowest.", "r²SCAN+rVV10 can choose the wrong magnetic order, or give one to a crystal that really has none."], "structure": {"cell": {"a": 10.897, "b": 6.844, "c": 5.465, "beta": 99.79}, "sites": [["Tl", "4i", 0.3346, 0, 0.6915], ["Ru", "2a", 0, 0, 0], ["Cl", "8j", 0.0987, 0.2445, 0.8037], ["F", "4i", 0.1366, 0, 0.2646]], "relaxed_in": "r²SCAN+rVV10", "starting_structure": "a calculated one from the Alexandria database"}, "values": {"is_altermagnet": false, "largest_spin_moment_within_a_sphere_μB": 1.11}, "ground_state": {"method": "r²SCAN+rVV10", "program": "dft", "energy_above_hull_meV_per_atom": 7, "magnetic_order": "antiferromagnetic"}, "notes_on_the_results": {"notes": ["In the calculated order, spins are opposed in all of the Ru–Ru pairs at 5.46 Å and in all at 6.43 Å. The real crystal's pattern can be another.", "It isn't an altermagnet, since a translation takes one spin's atoms to the other's, which makes the two spins' bands the same at every k-point. None of the orders that were searched is one."]}}